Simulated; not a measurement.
{"formula": "MgZr3N4", "space_group": "I4/mmm", "property": "electric field gradients and quadrupole couplings", "method": {"name": "r²SCAN", "program": "dft", "known_error": "In our tests on 74 crystals, 83 quadrupole couplings of various elements lay typically 10% from the measured ones, and within 25% four times in five, though small ones can be far off."}, "notes": ["The gradients are for atoms at rest. Vzz is the tensor's principal value of largest size. A coupling is the size of eQVzz/h, for the isotope's tabulated quadrupole moment Q (Stone, IAEA, INDC(NDS)-0833, 2021). A site's number counts its element's sites in the structure's order."], "caution": "Some of these results are doubtful; see the notes after them.", "structure": {"cell": {"a": 4.53, "c": 9.102}, "sites": [["Mg", "2a", 0, 0, 0], ["Zr", "2b", 0, 0, 0.5], ["Zr", "4d", 0, 0.5, 0.25], ["N", "4c", 0, 0.5, 0], ["N", "4e", 0, 0, 0.2465]], "relaxed_in": "r²SCAN", "starting_structure": "a calculated one from the Alexandria database"}, "values": {"sites": {"Mg": {"Vzz_1e21_V_per_m2": 0.11, "asymmetry": 0.0, "isotope": "25Mg", "quadrupole_coupling_size_MHz": 0.516, "highest_NQR_line_MHz": 0.155}, "Zr1": {"Vzz_1e21_V_per_m2": 1.36, "asymmetry": 0.0, "isotope": "91Zr", "quadrupole_coupling_size_MHz": 5.79, "highest_NQR_line_MHz": 1.74}, "Zr2": {"Vzz_1e21_V_per_m2": 0.61, "asymmetry": 0.0, "isotope": "91Zr", "quadrupole_coupling_size_MHz": 2.57, "highest_NQR_line_MHz": 0.772}, "N1": {"Vzz_1e21_V_per_m2": 0.61, "asymmetry": 0.26, "Vzz_axis": "at right angles to c (towards a neighbouring Mg)", "isotope": "14N", "quadrupole_coupling_size_MHz": 0.299, "highest_NQR_line_MHz": 0.244}, "N2": {"Vzz_1e21_V_per_m2": 0.95, "asymmetry": 0.0, "Vzz_axis": "along c (along its bonds to Mg and Zr)", "isotope": "14N", "quadrupole_coupling_size_MHz": 0.467, "highest_NQR_line_MHz": 0.35}}}, "ground_state": {"method": "r²SCAN", "program": "dft", "energy_above_hull_meV_per_atom": 14, "magnetic_order": "none"}, "notes_on_the_results": {"notes": ["By Löwdin's projections, N1's p orbital along the axis of Vzz holds 1.54 electrons, and the two across it 1.46 each on average; N2's p orbital along the axis of Vzz holds 1.46 electrons, and the two across it 1.45 each on average. These counts move charge from anions to cations, so they compare only between sites with like neighbours, and to about 0.03 electron. In our tests an imbalance of under 0.2 electron followed the gradient poorly.", "At Mg, Zr1 and Zr2, a coarser mesh of k-points may change the gradient by up to a quarter, or by 0.04 × 10²¹ V/m² where it is small.", "The remaining notes are on the crystal's structure and ground state.", "The crystal lies 14 meV per atom above another structure of this formula, one from our own calculations in space group Pm-3m."]}, "run_times": {"this_property": ["r²SCAN single point with electric field gradients (8 atoms, 4,500 k-points): 8 s on 16 vCPUs (AMD EPYC).", "r²SCAN single point with electric field gradients (8 atoms, 2,025 k-points): 16 s on 4 vCPUs (AMD EPYC).", "r²SCAN single point (8 atoms, 972 k-points): 14 s on 4 vCPUs (AMD EPYC).", "Together these used 4.1 vCPU-minutes."]}}